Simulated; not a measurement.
{"material": "HfMoSi", "space_group": "Pnma (62)", "method": "Plane-wave PAW DFT in our DFT code, on a perfect, fully ordered crystal, which may really be disordered, or stable only at another pressure or temperature. The main method, r²SCAN, relaxed it at 0 K within its space group, and searched its primitive cell for a lower electronic or magnetic state. Its Fermi surface is in r²SCAN, PBEsol, LAK (the meta-GGA of Lebeda, Aschebrock and Kümmel), HSE06 and r²SCAN with spin–orbit coupling, all from that structure and any moments, with no further search. Spin–orbit coupling is left out unless it's named. The interpolated bands were cut into sheets at a row of energies, for a thermal mean at 295 K, and Chambers's formula was summed over the electrons' semiclassical orbits on them, without magnetic breakdown. Except in any section on phonons, the scattering isn't calculated. Every state is assumed to have either the same mean free path λ or the same relaxation time, whose size then cancels from the weak-field Hall coefficient. In r²SCAN with spin–orbit coupling the sheets are the program's coarser ones, since the run with the usual ones failed. The Hall tensors for assumed scattering in r²SCAN with spin–orbit coupling, at 295 K, and any bands' parts of them, come instead from further runs, in which our own code summed the weak-field limit of Chambers's formula over the sheets' triangles, with no orbits. Those sheets were cut at the usual accuracy, though in r²SCAN with spin–orbit coupling without the program's optional refinement.", "definitions": "The Hall tensor R is that of E = (R B) × J, and is negative for electrons. Its mean is a third of its trace. The Hall density is 1/|eR|, from that mean, and counts the carriers only for a single round pocket. ρλ is the resistivity times an equal path, and its mean is that of the mean conductivity. The Hall mobility is the size of the mean R over the mean resistivity, so in an anisotropic metal it mixes directions. It's left out where the anisotropy is extreme, or puts it above the mobility for every choice of axes. The ballistic conductance is per area of the named plane. x lies along a, y in the plane of a and b, and z at right angles to both.", "tests": "Our tests, as shares of a Hall tensor's largest component (or of 0.5e-10 m³/C, if that is more), for assumed scattering: in the main method, finer meshes and sheets moved about 4,000 metals' tensors at 0 K by a median 0.3%, about one in 100 by over 10%, and the worst by 56%. Our own sum over the triangles stands in for the orbits where the usual sheets failed, where ρλ differs over tenfold between directions, or where the tensors at 0 and 295 K lie very far apart. In PBEsol, VASP with BoltzTraP2 repeated 131 cells of up to 8 atoms within a median 2.5% for equal paths and 5% for equal times, though a tenth were over about 20% off, and the worst 73%. The finer settings moved the mean transverse magnetoresistance at 100 T nm by a median 0.3% of itself and up to 20%, where it's over 0.001%. HSE06's k-mesh is twice as coarse as the others', and neither it nor the phonons' meshes were tested.", "lab_check": "Our Hall coefficients missed their lab check, which was fixed beforehand for equal paths. In 15 nonmagnetic compounds at room temperature, two of them silicides and none an aluminide, the main method's differed from the measured ones by a median 59%, with one sign wrong, and 5 of 14 elements' signs were wrong too. For equal times the compounds' differed by 57%, with no sign wrong. With the phonons' own scattering they differed by 39%, with no sign wrong, in the 14 that gave a value. Most of the measurements are of films or were read off figures, and three doubtful ones were left out. Other studies of three of our worst misses, which we looked for only afterwards, differ from those used by up to tenfold and lie nearer to ours, so these figures may overstate our errors up to twofold.", "series": ["Crystals in Pnma with 4 Hf, 4 Si and 4 X in the primitive cell: Hall coefficients"], "doubts": ["Some of these results are doubtful; see the notes after them."], "with_the_phonons'_scattering": "Its phonons weren't calculated, so its stability is unchecked too.", "Hall_coefficient_at_295_K_for_assumed_scattering_1e-10_m3_C": {"r²SCAN": {"equal_mean_free_paths": {"field along a": 1.39, "field along b": -4.72, "field along c": 0.353, "mean": -0.992}, "equal_relaxation_times": {"field along a": -1.81, "field along b": -6.82, "field along c": 1.81, "mean": -2.27}}, "PBEsol": {"equal_mean_free_paths": {"field along a": -0.394, "field along b": -5.61, "field along c": -2.09, "mean": -2.7}, "equal_relaxation_times": {"field along a": -2.61, "field along b": -6.53, "field along c": -0.109, "mean": -3.08}}, "LAK": {"equal_mean_free_paths": {"field along a": 2.88, "field along b": -5.2, "field along c": 3.87, "mean": 0.517}, "equal_relaxation_times": {"field along a": -1.1, "field along b": -7.83, "field along c": 4.07, "mean": -1.62}}, "HSE06": {"equal_mean_free_paths": {"field along a": 3.26, "field along b": -4.49, "field along c": 7.12, "mean": 1.97}, "equal_relaxation_times": {"field along a": -1.19, "field along b": -8.26, "field along c": 5.83, "mean": -1.21}}, "r²SCAN with spin–orbit coupling": {"equal_mean_free_paths": {"field along a": 1.29, "field along b": -6.04, "field along c": 2.14, "mean": -0.872}, "equal_relaxation_times": {"field along a": -1.91, "field along b": -7.98, "field along c": 2.47, "mean": -2.47}}}, "its_mean_for_equal_paths": {"sign": "The methods disagree on its sign.", "range_across_methods_1e-10_m3_C": 4.67, "as_percent_of_their_mean_size": 330.0, "equal_times_give_the_opposite_sign_in": ["LAK", "HSE06"]}, "from_that_mean": {"r²SCAN": {"sign": "as of electrons", "Hall_density_1e22_per_cm3": 6.29, "Hall_density_per_atom": 1.04, "Hall_mobility_for_each_nm_of_path_cm2_V_s": 0.453}, "PBEsol": {"sign": "as of electrons", "Hall_density_1e22_per_cm3": 2.31, "Hall_density_per_atom": 0.38, "Hall_mobility_for_each_nm_of_path_cm2_V_s": 1.32}, "r²SCAN with spin–orbit coupling": {"sign": "as of electrons", "Hall_density_1e22_per_cm3": 7.16, "Hall_density_per_atom": 1.18, "Hall_mobility_for_each_nm_of_path_cm2_V_s": 0.37}}, "by_band_in_r²SCAN_for_equal_paths": {"about": "The bands near the Fermi level, upwards in energy, but for those with next to no part. Two that a screw axis sticks together on a face of the zone count as one.", "bands": [{"percent_of_the_conductivity": 54.5, "part_of_the_mean_Hall_coefficient_1e-10_m3_C": 7.83}, {"percent_of_the_conductivity": 43.5, "part_of_the_mean_Hall_coefficient_1e-10_m3_C": -7.97}, {"percent_of_the_conductivity": 2.0, "part_of_the_mean_Hall_coefficient_1e-10_m3_C": -0.855}]}, "magnetoresistance": {"about": "The rise of the resistivity in a field, in % and to no finer than 0.001, for equal paths. It depends only on the field times the path. A mean is over fields and currents along x, y and z. These values have no lab check.", "transverse_mean": {"r²SCAN": {"100 T nm": 2.7, "1000 T nm": 72.0}, "PBEsol": {"100 T nm": 2.6, "1000 T nm": 69.0}, "LAK": {"100 T nm": 2.7, "1000 T nm": 74.0}, "HSE06": {"100 T nm": 2.7, "1000 T nm": 76.0}, "r²SCAN with spin–orbit coupling": {"100 T nm": 3.0, "1000 T nm": 75.0}}, "longitudinal_mean": {"r²SCAN": {"100 T nm": 1.2, "1000 T nm": 23.0}, "PBEsol": {"100 T nm": 1.3, "1000 T nm": 25.0}, "LAK": {"100 T nm": 1.1, "1000 T nm": 21.0}, "HSE06": {"100 T nm": 1.1, "1000 T nm": 20.0}, "r²SCAN with spin–orbit coupling": {"100 T nm": 0.85, "1000 T nm": 17.0}}, "in_r²SCAN_at_100_T_nm": {"field along x": {"current along x": 1.2, "current along y": 2.3, "current along z": 2.1}, "field along y": {"current along x": 3.0, "current along y": 1.1, "current along z": 2.6}, "field along z": {"current along x": 3.0, "current along y": 3.0, "current along z": 1.2}}}, "Fermi_surface": {"r²SCAN": {"rho_lambda_1e-16_ohm_m2": {"along a": 20.0, "along b": 24.6, "along c": 21.4, "mean": 21.9}, "mean_speed_1e5_m_s": 4.17, "ballistic_conductance_1e15_S_m2": {"(001)": 0.351, "(100)": 0.361, "(010)": 0.316, "(110)": 0.333, "(101)": 0.354, "(011)": 0.318, "(111)": 0.332}}, "PBEsol": {"rho_lambda_1e-16_ohm_m2": {"along a": 18.8, "along b": 22.5, "along c": 20.5, "mean": 20.5}, "mean_speed_1e5_m_s": 3.82, "ballistic_conductance_1e15_S_m2": {"(001)": 0.369, "(100)": 0.385, "(010)": 0.341, "(110)": 0.36, "(101)": 0.376, "(011)": 0.342, "(111)": 0.357}}, "LAK": {"rho_lambda_1e-16_ohm_m2": {"along a": 21.5, "along b": 26.1, "along c": 22.6, "mean": 23.2}, "mean_speed_1e5_m_s": 4.36, "ballistic_conductance_1e15_S_m2": {"(001)": 0.332, "(100)": 0.339, "(010)": 0.298, "(110)": 0.312, "(101)": 0.333, "(011)": 0.301, "(111)": 0.312}}, "HSE06": {"rho_lambda_1e-16_ohm_m2": {"along a": 22.8, "along b": 28.1, "along c": 23.7, "mean": 24.7}, "mean_speed_1e5_m_s": 5.02, "ballistic_conductance_1e15_S_m2": {"(001)": 0.314, "(100)": 0.32, "(010)": 0.278, "(110)": 0.292, "(101)": 0.314, "(011)": 0.282, "(111)": 0.292}}, "r²SCAN with spin–orbit coupling": {"rho_lambda_1e-16_ohm_m2": {"along a": 21.8, "along b": 25.6, "along c": 23.6, "mean": 23.6}, "mean_speed_1e5_m_s": 3.97, "ballistic_conductance_1e15_S_m2": {"(001)": 0.321, "(100)": 0.331, "(010)": 0.297, "(110)": 0.313, "(101)": 0.325, "(011)": 0.299, "(111)": 0.312}}}, "at_0_K": {"Hall_coefficient_1e-10_m3_C": {"r²SCAN": {"equal_mean_free_paths": {"field along a": 0.919, "field along b": -4.29, "field along c": -1.38, "mean": -1.58}, "equal_relaxation_times": {"field along a": -2.0, "field along b": -6.88, "field along c": 1.49, "mean": -2.46}}}, "largest_change_of_a_component_with_finer_meshes_and_sheets_in_r²SCAN": {"equal_mean_free_paths": {"1e-10_m3_C": 0.009, "percent_of_the_largest_component": 0.2}, "equal_relaxation_times": {"1e-10_m3_C": 0.015, "percent_of_the_largest_component": 0.2}}}, "copper_calculated_likewise": {"Hall_coefficient_at_295_K_1e-10_m3_C": {"with_the_phonons'_scattering": {"r²SCAN": -0.399, "PBEsol": -0.389, "RPBE": -0.477}, "equal_mean_free_paths": {"r²SCAN": -0.357, "PBEsol": -0.358, "LAK": -0.35, "HSE06": -0.375}, "equal_relaxation_times": {"r²SCAN": -0.452, "PBEsol": -0.453, "LAK": -0.444, "HSE06": -0.472}}, "transverse_magnetoresistance_at_100_T_nm_percent": {"r²SCAN": 0.027, "PBEsol": 0.027, "LAK": 0.027, "HSE06": 0.028}}, "structure_in_r²SCAN": {"conventional_cell": {"lengths_A": [6.9273, 3.4864, 8.1731], "angles_deg": [90.0, 90.0, 90.0]}, "primitive_vectors_A": [[6.9273, 0.0, 0.0], [0.0, 3.4864, 0.0], [0.0, 0.0, 8.1731]], "fractional_sites": [["Hf", 0.044, 0.25, 0.1675], ["Hf", 0.456, 0.75, 0.6675], ["Hf", 0.956, 0.75, 0.8325], ["Hf", 0.544, 0.25, 0.3325], ["Mo", 0.1337, 0.25, 0.5623], ["Mo", 0.3663, 0.75, 0.0623], ["Mo", 0.8663, 0.75, 0.4377], ["Mo", 0.6337, 0.25, 0.9377], ["Si", 0.2563, 0.25, 0.863], ["Si", 0.2437, 0.75, 0.363], ["Si", 0.7437, 0.75, 0.137], ["Si", 0.7563, 0.25, 0.637]]}, "notes_on_the_results": {"doubts": ["For a field along at least one axis, the Hall coefficient's sign depends on the scattering.", "In r²SCAN its bands' parts of the mean Hall coefficient for equal paths nearly cancel, so unequal scattering could change even its sign."]}, "run_times": ["r²SCAN relaxation of the crystal, with a search for lower electronic states, in our DFT code (12 atoms): 330 s on 32 vCPUs (Intel Xeon).", "r²SCAN Fermi sheets at 295 K, with their orbits in a magnetic field, in our DFT code (12 atoms): 226 s on 16 vCPUs (AMD EPYC).", "r²SCAN Fermi sheets at 0 K, with their orbits in a magnetic field, in our DFT code, 2 runs (12 atoms): 106 to 135 s each on 16 vCPUs (Intel Xeon).", "PBEsol Fermi sheets at 295 K, with their orbits in a magnetic field, in our DFT code (12 atoms): 238 s on 16 vCPUs (AMD EPYC).", "LAK Fermi sheets at 295 K, with their orbits in a magnetic field, in our DFT code (12 atoms): 532 s on 16 vCPUs (AMD EPYC 9755).", "HSE06 Fermi sheets at 295 K, with their orbits in a magnetic field, in our DFT code (12 atoms): 564 s on 16 vCPUs (AMD EPYC 9755).", "r²SCAN with spin–orbit coupling Fermi sheets at 295 K, with their orbits in a magnetic field, in our DFT code, in which at least one calculation stopped for want of memory: 260 s on 16 vCPUs (AMD EPYC).", "r²SCAN with spin–orbit coupling Fermi sheets at 295 K, with their orbits in a magnetic field, in our DFT code (12 atoms): 108 s on 16 vCPUs (Intel Xeon).", "r²SCAN with spin–orbit coupling Fermi sheets at 295 K, for the sum over their triangles, in our DFT code (12 atoms): 178 s on 16 vCPUs (AMD EPYC)."]}